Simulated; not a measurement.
{"formula": "VNiZn2", "space_group": "P4/mmm", "property": "electric field gradients and quadrupole couplings", "method": {"name": "r²SCAN", "program": "our DFT code", "known_error": "In our tests on 74 crystals, none a known magnet or with a U, 83 quadrupole couplings lay typically 10% from the measured ones, but small ones can be far off, and in four salts with nearly degenerate d orbitals Fe's Mössbauer splittings were mostly 1.6 to 3 times too large."}, "notes": ["The gradients are for atoms at rest. Vzz is the tensor's principal value of largest size. A coupling is the size of eQVzz/h, for the isotope's tabulated quadrupole moment Q (Stone, IAEA, INDC(NDS)-0833, 2021).", "The gradient at Ni is less sure than the known error says. In our repeats of gradients over 0.3 × 10²¹ V/m² that passed our other checks, our DFT code's and VASP's sizes differed by over a quarter at 17 of 48 sites of Ni and 12 of 44 of Ir, against 4% of all others.", "The gradients are those of the magnetic state, whose order, uneven filling of the orbitals or slight distortion can give a site a gradient or an asymmetry that the structure's symmetry forbids. Where it makes a site's atoms differ, the largest is given. An NQR line leaves out the hyperfine field of that order, which would split it."], "caution": "Some of these results are doubtful; see the notes after them.", "structure": {"cell": {"a": 2.656, "c": 7.259}, "sites": [["V", "1a", 0, 0, 0], ["Ni", "1b", 0, 0, 0.5], ["Zn", "2h", 0.5, 0.5, 0.274]], "relaxed_in": "r²SCAN", "starting_structure": "a calculated one from the Alexandria database"}, "values": {"sites": {"V": {"Vzz_1e21_V_per_m2": 0.51, "asymmetry": 0.0, "Vzz_axis": "along c", "isotope": "51V", "quadrupole_coupling_size_MHz": 0.645, "highest_NQR_line_MHz": 0.138}, "Ni": {"Vzz_1e21_V_per_m2": 2.26, "asymmetry": 0.0, "isotope": "61Ni", "quadrupole_coupling_size_MHz": 8.87, "highest_NQR_line_MHz": 4.44}, "Zn": {"Vzz_1e21_V_per_m2": -3.35, "asymmetry": 0.0, "isotope": "67Zn", "quadrupole_coupling_size_MHz": 9.88, "highest_NQR_line_MHz": 2.96}}}, "ground_state": {"method": "r²SCAN", "program": "our DFT code", "energy_above_hull_meV_per_atom": 23, "magnetic_order": "antiferromagnetic"}, "notes_on_the_results": {"notes": ["By Löwdin's projections, V's d orbitals hold 4.19 electrons, and dxy + dx²−y² − (dxz + dyz)/2 − dz² is −0.05, with z along the axis of Vzz. These counts move charge from anions to cations, so they compare only between sites with like neighbours, and to about 0.03 electron. A positive imbalance makes Vzz more positive, but uneven p orbitals, which aren't counted, often outweigh it.", "At Ni and Zn, a coarser mesh of k-points may change the gradient by up to a quarter, or by 0.04 × 10²¹ V/m² where it is small.", "The remaining notes are on the crystal's structure and ground state.", "Only some starts reach its moments, and DFT often gives such a metal moments that the real one lacks, so this one's may not be real."]}, "run_times": {"this_property": ["Our DFT code, r²SCAN single point with electric field gradients, 2 runs (8 atoms, spin-polarised): 27 s (1,728 k-points) and 46 s (3,888 k-points) on 16 vCPUs (Intel Xeon).", "Our DFT code, r²SCAN single point (8 atoms, 1,125 k-points, spin-polarised): 74 s on 4 vCPUs (Intel Xeon).", "Together these used 24 vCPU-minutes."]}}